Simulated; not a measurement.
{"property": "core-level binding energies and their shifts (XPS)", "surface": "Mo(110), with half a layer of O in threefold hollows (2×1)", "species": "Cl2 (chlorine), after a reaction on the surface. It is split into 2 × Cl (bonded to the surface's Mo). Within the adsorbate 1 Cl–Cl bond opened.", "structure_from": "r²SCAN+rVV10 in our DFT code relaxed it, after a search with a learned potential. That search was for the whole adsorbate and met this product on the way, so other products may lie lower, and the barrier to it wasn't calculated. In that functional it lies at -5.41 eV from the clean slab and the free adsorbate.", "series": ["Core levels of the products of the adsorption of chlorinating gases on Mo(110), with half a layer of O in threefold hollows (2×1), changing the gas", "Core levels of the products of the adsorption of Cl2 on metals with adsorbed O, changing the metal, with its usual cover of O", "Core levels of the products of the adsorption of Cl2 on the metals, nitrides and oxides that meet in selective deposition, changing the surface"], "slab": "The slab was cut from the bulk crystal, with 4 atomic layers. The lowest 2 are held at the bulk's places. Here its cell has 64 Mo, 8 O and 2 Cl in all, on 1.12 nm², which makes 0.89 of the added species per nm². The pattern of O is borrowed from W(110).", "definition": "A binding energy is the energy that takes one electron out of that atom's core shell, with the other electrons relaxed and the nuclei held, as in the main line of an X-ray photoelectron spectrum (XPS). It counts from the Fermi level. For a shift from a gas, the clean face's work function is added. A shift is this line less the other, so that a positive one is a higher binding energy. Its initial-state part is the change in the depth of the shell's Kohn–Sham level without a hole, and its final-state part is the rest, which is negative where the hole is better screened. Satellites, multiplets and vibrations are left out.", "method": "Plane-wave PAW DFT in VASP 6.6.1, in r²SCAN, RPBE and PBEsol, all on that one structure, with a cutoff of 450 eV, real-space projectors, Gaussian smearing of 0.15 eV, a Γ-centred 3×3 mesh, and the Coulomb kernel cut off across the vacuum. The PAW files are Mo_sv, O and Cl_GW. Each energy is the difference of two self-consistent total energies, with and without the hole (ΔSCF). The hole is spherical and has no spin, and the rest of the core is frozen. The runs have no spin. The electron goes to the Fermi level. Our own classical correction, for a charge and its mirror image with the calculated dipole, takes out the repulsion of the hole's periodic images. Charges are Bader's, from critic2, and count the hole's own. They're only a rough guide to a shift, since a hole makes its atom's basin swell, and the border between two atoms of one element moves easily. So a species' gain of Bader electrons overstates what the hole draws from the slab, most of all where its atom is bonded to the surface. A bond here is a distance within about 0.4 Å of the sum of two covalent radii.", "scale": "The calculation gives only differences, so each functional is made to match one measured line of each element, which no shift depends on: Cl 2p3/2 at 207.39 eV in HCl gas (as given by Beach, 1985); Mo 3d5/2 at 227.9 eV from the Fermi level in molybdenum (as given by the X-Ray Data Booklet).", "known_errors": "Our lab check was on faces of metals, clean and with atoms or small molecules. r²SCAN missed 19 measured shifts of the substrate's own top atoms by 0.07 eV on average, or 20% of their mean size (RPBE by 0.06 eV and PBEsol by 0.06 eV), and by 0.1 at most, and had the right sign in 15 of the 15 of 0.2 eV or more. It missed 34 binding energies by 0.20 eV on average, or 0.05% (RPBE by 0.26 eV and PBEsol by 0.27 eV), and by 0.7 at most. In a change of those from one species or surface to another it missed by 0.29 eV, or 23% of the changes' mean size. That met our own marks. On the molecules by which we chose the PAW files, r²SCAN's shifts differed on average from those of all-electron PySCF, whose whole core relaxes, by 0.09 eV for Cl (3%; 7 molecules; 0.03 eV in the final-state part alone) and 0.17 eV for Mo (3%; 4 molecules; 0.04 eV in the final-state part alone). In tests on Al, Cu or Ru, a line moved by 0.02 eV on average and 0.07 at most with the holes twice as far apart, at the same coverage (6 holes, in PBEsol); by 0.01 eV on average and 0.02 at most with a finer k-mesh (6 holes, in PBEsol); by 0.04 eV on average and 0.14 at most with a cutoff of 600 eV and exact projectors (6 holes, in r²SCAN). At the top of a tall species the holes' distance moved one by 0.11 eV. No thicker slab of a metal was tested. No shift of a surface species from a free molecule was checked against measurements, and such a one also has the error of the face's vacuum level. The lines are for this coverage, and include the field of the species in the other cells. In three PBEsol tests outside metals, a quarter of the coverage moved a line by 0.14 to 0.37 eV, or 14 to 27% of the species' change to the vacuum level. A line also depends on its structure: bonds 0.02 Å shorter moved one molecule's Hf 4f by 0.22 eV.", "substrate": {"about": "Its own lines are of a hole in a supercell of 64 atoms of the bulk crystal, at the slab's calculated lattice. The scales' crystals have lattices of their own, so even a pure metal's line can differ a little from the one that sets its scale.", "binding_energy_eV": {"Mo 3d5/2": {"r²SCAN": 227.9, "RPBE": 227.9, "PBEsol": 227.9}}, "clean_face's_work_function_eV": {"r²SCAN": 5.09, "RPBE": 4.9, "PBEsol": 5.16}, "work_function_with_the_species_in_r²SCAN_eV": 5.21}, "lines": [{"line": "Cl 2p3/2", "atom": "Cl1", "which_is": "Cl, bonded to 3 Mo of the surface", "atoms_like_it_with_itself": 2, "bond_lengths_ang": {"surface Mo": [2.48, 2.56, 2.65]}, "height_over_the_clean_face's_outermost_heavy_atom_ang": 0.8, "binding_energy_eV": {"r²SCAN": 198.92, "RPBE": 198.99, "PBEsol": 199.04}, "shifts": [{"from": "free Cl2's Cl bonded to Cl", "eV": {"r²SCAN": -3.91, "RPBE": -3.95, "PBEsol": -3.71}, "initial-state_part_in_r²SCAN_eV": -0.3, "final-state_part_in_r²SCAN_eV": -3.61}], "in_r²SCAN": {"bader_charge_without_and_with_the_hole_e": [-0.54, -0.03], "species'_gain_of_bader_electrons_with_the_hole": 0.5, "correction_for_the_hole's_images_already_included_eV": -0.01}}, {"line": "Mo 3d5/2", "atom": "Mo2", "which_is": "surface Mo bonded to 2 O and 10 Mo, and to Cl of the species", "atoms_like_it_with_itself": 2, "bond_lengths_ang": {"O": [2.05, 2.07], "Mo": "2.69 to 3.17", "species Cl": [2.56]}, "height_over_the_clean_face's_outermost_heavy_atom_ang": -1.1, "binding_energy_eV": {"r²SCAN": 228.34, "RPBE": 228.3, "PBEsol": 228.3}, "shifts": [{"from": "the substrate's own line", "eV": {"r²SCAN": 0.45, "RPBE": 0.4, "PBEsol": 0.4}, "initial-state_part_in_r²SCAN_eV": 0.56, "final-state_part_in_r²SCAN_eV": -0.11}], "in_r²SCAN": {"bader_charge_without_and_with_the_hole_e": [0.73, 0.27], "correction_for_the_hole's_images_already_included_eV": 0.0}}, {"line": "Mo 3d5/2", "atom": "Mo3", "which_is": "surface Mo bonded to O and 10 Mo, and to Cl of the species", "atoms_like_it_with_itself": 4, "bond_lengths_ang": {"O": [2.07], "Mo": "2.57 to 3.25", "species Cl": [2.65]}, "height_over_the_clean_face's_outermost_heavy_atom_ang": -1.1, "binding_energy_eV": {"r²SCAN": 228.08, "RPBE": 228.04, "PBEsol": 228.04}, "shifts": [{"from": "the substrate's own line", "eV": {"r²SCAN": 0.18, "RPBE": 0.14, "PBEsol": 0.14}, "initial-state_part_in_r²SCAN_eV": 0.31, "final-state_part_in_r²SCAN_eV": -0.13}], "in_r²SCAN": {"bader_charge_without_and_with_the_hole_e": [0.48, 0.04], "range_of_the_like_atoms'_initial-state_shifts_from_this_one_eV": [0.0, 0.11], "correction_for_the_hole's_images_already_included_eV": 0.0}}], "agreement_of_the_functionals": {"shifts_whose_sign_they_agree_on": 3, "shifts_whose_sign_they_disagree_on": 0, "their_mean_span": "0.11 eV, or 7% of the shifts' mean size"}, "clean_face's_top_atoms'_binding_energies_in_r²SCAN_eV": ["Mo bonded to 2 O and 10 Mo, 1.1 Å deep: 228.29", "Mo bonded to O and 10 Mo, 1.2 Å deep: 228.05", "Mo bonded to 14 Mo, 3.4 Å deep: 228.01"], "structure": {"about": "In Å, with z along the outward normal. The atoms with lines are numbered, and the rest of the species and the slab's nearest atoms follow.", "cell_ang": [[10.891, 0.0, 0.0], [-3.63, 10.268, 0.0], [0.0, 0.0, 19.0]], "atoms": ["Cl1 0.00 0.00 0.00", "Mo2 0.39 -6.04 -1.92", "Mo3 0.26 1.78 -1.94", "Cl 1.81 -5.13 0.00", "O -1.08 -5.10 -0.84", "O -0.14 -7.70 -0.82", "O 1.80 2.58 -0.82", "Mo 1.26 -0.92 -1.92", "Mo 3.07 -6.06 -1.92", "Mo -1.43 -0.90 -1.92", "Mo -2.37 1.67 -1.96", "Mo 2.07 -3.35 -1.94", "Mo 1.30 2.96 -4.16", "Mo -0.51 0.39 -4.17", "Mo -0.56 -3.47 -1.96", "Mo 1.31 -4.75 -4.17", "Mo -0.52 -7.33 -4.18", "Mo -2.42 -5.96 -2.03", "O 2.74 -0.01 -0.83", "O 0.92 5.12 -0.83", "Mo 3.15 1.61 -1.97", "O -2.90 0.04 -0.84", "Mo -1.43 2.96 -4.19", "Mo -1.53 -8.51 -2.04", "Mo 2.26 4.18 -1.98", "Mo -1.41 -4.75 -4.16", "Mo 2.21 0.38 -4.14", "O 3.61 -2.55 -0.82"]}, "run_times": ["the ground state of a slab in VASP, in PBEsol and then RPBE and then r²SCAN (74 atoms): 2,099 s on 16 vCPUs (AMD EPYC).", "a core hole of a slab in VASP, in PBEsol and then RPBE and then r²SCAN, 3 runs (74 atoms): 2,286 to 3,375 s each on 16 vCPUs (AMD EPYC, Intel Xeon)."]}